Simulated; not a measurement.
{"formula": "Ti2Se9", "space_group": "P-1", "property": "surface energy and band edges", "of": {"face": "(1 0 -1)", "termination": "Se, with Se at 0.65 Å and Se at 0.87 Å beneath it as cut"}, "method": {"name": "r²SCAN+rVV10 on a slab, with HSE06 for the band edges that are marked so", "program": "dft", "known_error": "In our tests on ten faces, ionisation energies were on average 0.4 eV off in HSE06 and 0.8 in r²SCAN, and up to 1.1 and 1.7 too low (MgO), and seven faces' affinities 0.3 and 0.4 eV off on average, and up to 0.9 and 1.2; the surface energy is untested."}, "notes": ["Layers, chains or molecules can stay where the learned potential left them, with forces under the limit, so the outer atoms' moves are unsure.", "The cut breaks no bond between nearest neighbours.", "The slab is bare and stoichiometric. A learned potential (PET-OMat) chose its cut and starting positions, from which r²SCAN+rVV10 relaxed it, with its middle held. A reconstruction may have been missed."], "caution": "The crystal's structure or ground state is in some doubt; see the notes after the results.", "structure": {"cell": {"a": 8.189, "b": 8.294, "c": 8.43, "alpha": 97.52, "beta": 95.21, "gamma": 91.06}, "sites": [["Ti", "2i", 0.0893, 0.1491, 0.1152], ["Ti", "2i", 0.4052, 0.3899, 0.3499], ["Se", "2i", 0.052, 0.5897, 0.7731], ["Se", "2i", 0.0812, 0.8414, 0.1611], ["Se", "2i", 0.1125, 0.281, 0.4156], ["Se", "2i", 0.1638, 0.0224, 0.8252], ["Se", "2i", 0.2258, 0.4277, 0.0881], ["Se", "2i", 0.3116, 0.6641, 0.508], ["Se", "2i", 0.4079, 0.0942, 0.1949], ["Se", "2i", 0.468, 0.3154, 0.6459], ["Se", "2i", 0.4758, 0.6923, 0.9214]], "relaxed_in": "r²SCAN+rVV10", "starting_structure": "a guess, made by putting other elements into another crystal's structure, and relaxing or resizing it with learned potentials", "slab": {"atoms": 66, "thickness_A": 18.4, "surface_cell": {"a": 8.29, "b": 11.21, "gamma": 96.4}}}, "values": {"surface_energy_J_per_m2": 0.17, "ionisation_energy_eV": 5.38, "electron_affinity_eV": 4.61, "ionisation_energy_hse06_eV": 5.63, "electron_affinity_hse06_eV": 4.23, "gap_at_face_eV": 0.77, "tensile_surface_stress_averaged_over_directions_N_per_m": 0.1, "outer_atoms_move_out_from_slab_middle_A": {"Se": 0.02}}, "ground_state": {"method": "r²SCAN+rVV10", "program": "dft", "energy_above_hull_meV_per_atom": 26, "magnetic_order": "none"}, "notes_on_the_results": {"notes": ["The remaining notes are on the crystal's structure and ground state.", "At its size, the gap in r²SCAN+rVV10 is typically 20 to 40% too narrow, by our tests, and can be under half the real one."]}, "run_times": {"this_property": ["The learned potential PET-OMat, first guess at the structure, which DFT may not use (22 atoms): 12 s on 4 vCPUs (AMD EPYC).", "The learned potential PET-OMat, screening and relaxations of candidate slabs, 4 runs: from 2.0 min (at most 128 atoms, 1 face) to 8.3 min (at most 128 atoms, 14 faces) on 16 vCPUs, summing to 19 min.", "r²SCAN+rVV10 relaxation in a fixed cell, 5 runs (6 k-points, cell with vacuum): from 46 s (44 atoms, 7 steps) to 1.9 min (44 atoms, 13 steps) on 16 vCPUs (Intel Xeon), summing to 7.0 min.", "r²SCAN+rVV10 single point, 10 runs: from 10 s (44 atoms, 4 k-points, cell with vacuum) to 89 s (66 atoms, 12 k-points, cell with vacuum) on 16 vCPUs, summing to 7.2 min.", "r²SCAN+rVV10 single point with band energies, 4 runs: from 16 s (22 atoms, 36 k-points, bands at 1 k-point) to 3.4 min (66 atoms, 12 k-points, bands at 17 k-points, cell with vacuum) on 16 vCPUs (Intel Xeon), summing to 6.7 min.", "HSE06 single point with band energies (22 atoms, 24 k-points, bands at 4 k-points): 52 s on 32 vCPUs (Intel Xeon).", "HSE06 single point, 2 runs (44 atoms, 4 k-points, cell with vacuum): 2.7 to 2.9 min each on 16 vCPUs (Intel Xeon).", "Together these used 13 vCPU-hours.", "These runs were for 3 cuts of its faces together."]}}